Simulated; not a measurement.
{"formula": "ScZr2P", "space_group": "Cmcm", "property": "relaxed structure and formation energy", "method": {"name": "r²SCAN", "program": "dft", "known_error": "On compounds other than oxides and halides in our tests, it missed measured formation enthalpies by 0.06 eV per atom and volumes by 1.6% on average. Its competing phases and elements may have used any of our builds. Put on one zero, their energies agreed within 0.13 meV per atom in nine of ten, but about one magnetic run in fifty ended in another state."}, "notes": ["A learned potential took the relaxation's first steps, and DFT finished it. No distortion of lower symmetry was looked for, except any that an order of spins or orbitals brings, so the crystal may be unstable against one.", "The hull is built from a list of measured and predicted phases of these elements, in the same method. Most of those were relaxed by a learned potential and then loosely by DFT, which in a few left the potential's cell as it was.", "In our tests the cohesive energies of 22 transition metals missed by 0.4 eV per atom on average, and a compound carries its elements' errors in proportion.", "The states at the Fermi level are averaged over about 0.1 eV.", "The formation energy is relative to hcp Sc (ferromagnetic in r²SCAN, unlike the real metal; the moments lower that metal by about 40 meV per Sc atom), ω-Zr (lower in r²SCAN than its usual form) and black P (measured enthalpies usually start from red P or else from white P, which lies higher).", "Our list of phases has no other structure of this formula, so none was compared.", "r²SCAN can give a metal moments that are too large, or that the real one lacks, and can choose the wrong order."], "structure": {"cell": {"a": 3.589, "b": 10.724, "c": 8.409}, "sites": [["Sc", "4c", 0, 0.0688, 0.25], ["Zr", "8f", 0, 0.3608, 0.0465], ["P", "4c", 0, 0.7652, 0.25]], "relaxed_in": "r²SCAN", "before_relaxation": {"source": "a calculated one from the Alexandria database", "space_group": "Cmcm", "cell": {"a": 3.594, "b": 10.589, "c": 8.454}, "sites": [["Sc", "4c", 0, 0.0676, 0.25], ["Zr", "8f", 0, 0.3615, 0.0451], ["P", "4c", 0, 0.7664, 0.25]]}}, "values": {"formation_energy_eV_per_atom": -0.892, "energy_above_hull_meV_per_atom": 35, "cohesive_energy_eV_per_atom": 5.59, "band_gap_eV": 0.0, "states_at_fermi_level_per_eV_per_atom": 0.53, "unenhanced_sommerfeld_coefficient_mJ_per_K2_per_mol_of_atoms": 1.26, "density_g_per_cm3": 5.3, "volume_Å3_per_atom": 20.23, "magnetic_order": "antiferromagnetic", "kind_of_order_is_decided_in_this_method": true, "net_moment_μB_per_formula_unit": 0.0, "dimensions_of_bonding": 3, "is_polar": false, "nearest_neighbours_Å": {"Zr–P": 2.68, "Sc–P": 2.77}, "neighbours": {"Sc": "3 P (2 at 2.77 and 1 at 3.26 Å, the nearest two 81° apart), 10 Zr (4 at 3.16, 4 at 3.34 and 2 at 3.57 Å) and 2 Sc at 3.59 Å", "Zr": "3 P (2 at 2.68 and 1 at 2.84 Å), 6 Zr at 3.08 to 3.59 Å and 5 Sc (2 at 3.16, 2 at 3.34 and 1 at 3.57 Å)", "P": "6 Zr (4 at 2.68 and 2 at 2.84 Å) and 3 Sc (2 at 2.77 and 1 at 3.26 Å)"}, "lowest_mixture_of_other_formulas": [{"formula": "Zr3P", "space_group": "P4_2/n", "share_of_atoms": 0.667, "formation_energy_eV_per_atom": -0.944, "structure_is_from": "the Materials Project"}, {"formula": "Sc3P", "space_group": "Pnma", "share_of_atoms": 0.333, "formation_energy_eV_per_atom": -0.893, "structure_is_from": "the Materials Project"}], "energy_above_that_mixture_meV_per_atom": 35}, "notes_on_the_results": {"notes": ["Through its 3 P, Sc shares edges with 2 Zr, and corners with 6 Sc (Sc–P–Sc 81 to 140°) and 14 Zr. Through its 3 P, Zr shares edges with 1 Sc and 3 Zr, and corners with 7 Sc and 9 Zr (Zr–P–Zr 84 to 138°)."]}, "run_times": {"relaxation_and_ground_state": ["The learned potential PET-MAD, first guess at the structure, which DFT may not use (8 atoms): 16 s on 4 vCPUs (AMD EPYC).", "r²SCAN single point, 7 runs (8 atoms): from 10 s (240 k-points, light settings) to 27 s (240 k-points, spin-polarised, light settings) on 4 vCPUs (AMD EPYC), summing to 2.0 min.", "r²SCAN single point, 9 runs (spin-polarised): from 8 s (16 atoms, 120 k-points, light settings) to 33 s (8 atoms, 576 k-points) on 16 vCPUs (AMD EPYC), summing to 2.7 min.", "r²SCAN relaxation, 2 runs (8 atoms, spin-polarised): 19 s (288 k-points, 6 steps) and 23 s (240 k-points, 7 steps) on 16 vCPUs (AMD EPYC).", "r²SCAN single point with band energies (8 atoms, 576 k-points, bands at 235 k-points, spin-polarised): 32 s on 16 vCPUs (AMD EPYC).", "Together these used 72 vCPU-minutes."]}}